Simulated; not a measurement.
{"formula": "BaSe", "space_group": "Fm-3m", "property": "the optical frequencies, with the atoms that move in each", "method": {"name": "lattice dynamics at Γ, starting from the crystal as relaxed in revTPSS", "program": "VASP 6.6.1", "run_in": "revTPSS", "as_run": ["VASP calculated the vibrations at Γ from displacements in revTPSS, for the relaxed crystal."], "in_general": "The harmonic frequencies at the zone centre of the primitive cell are calculated in the ground state's own method and magnetic order, for a metal or an insulator. They leave out the longitudinal shift, anharmonicity and the rest of the zone, so they can't show that a crystal is stable. Against 15 or more crystals' measurements, r²SCAN's and HSE06's highest frequency was typically 2 or 3% off, more if soft. Our DFT code gives the force constants, or VASP the forces on displaced atoms, from which our own scripts take them. The scripts impose the crystal's symmetry and the acoustic sum rule, and find the modes."}, "notes": ["VASP calculated the vibrations at Γ from displacements in revTPSS, for the relaxed crystal."], "structure": {"cell": {"a": 6.632}, "sites": [["Ba", "4a", 0, 0, 0], ["Se", "4b", 0.5, 0.5, 0.5]], "relaxed_in": "revTPSS", "starting_structure": "a measured one from the Crystallography Open Database"}, "values": {"lowest_optical_vibration_at_Γ_in_cm⁻¹": 106, "highest_vibration_at_Γ_without_the_longitudinal_shift_in_cm⁻¹": 106}, "notes_on_the_results": {"notes": ["Optical vibrations at Γ in cm⁻¹: 106 (×3). Its kinetic energy is 63% Se and 37% Ba. In a polar crystal these are the transverse frequencies.", "Each element's frequency in cm⁻¹, if one of its atoms moved in every primitive cell, all in step, with the other atoms held, as a root mean square over sites and directions: Ba 64 and Se 84. The root mean square of all the frequencies at Γ, with the three acoustic ones as zero, is 75 cm⁻¹."]}, "run_times": {"this_calculation": ["VASP, revTPSS forces in one displaced cell for Γ phonons, 2 runs (2 atoms, 6×6×6 k-mesh): 28 s each on 16 vCPUs (AMD EPYC)."]}}